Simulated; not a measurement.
{"formula": "ZnV3O7", "space_group": "Pnma", "property": "relaxed structure and formation energy", "method": {"name": "r²SCAN+U (U = 1 eV on V)", "program": "dft", "known_error": "On oxides and halides with a U in our tests, it missed measured formation enthalpies by 0.03 eV per atom and volumes by 1% on average. Its competing phases and elements may have used any of our builds. Put on one zero, their energies agreed within 0.13 meV per atom in nine of ten, but about one magnetic run in fifty ended in another state."}, "notes": ["A learned potential took the relaxation's first steps, and DFT finished it. No distortion of lower symmetry was looked for, except any that an order of spins or orbitals brings, so the crystal may be unstable against one.", "The hull is built from a list of measured and predicted phases of these elements, in the same method. Most of those were relaxed by a learned potential and then loosely by DFT, which in a few left the potential's cell as it was.", "The energies of the metals with a U, and of O₂, F₂ and Cl₂, each have a shift that is fitted to measured formation enthalpies.", "A label such as V1 counts that element's sites, in the structure's order.", "The formation energy is relative to hcp Zn, V's fitted energy and O₂'s fitted energy.", "In our tests on six oxides and oxyhalides of Ti or V with one d electron, the gap in r²SCAN with a U was 0.1 to 0.7 eV too narrow in three, but about 0.8 too wide in the three whose measured gaps are only 0.1 to 0.2 eV.", "r²SCAN+U can choose the wrong magnetic order, or give one to a crystal that really has none.", "A U can give moments to a compound with one d electron that really has none, as it does the metal SrVO₃, and VO₂, whose ions really pair."], "caution": "Some of these results are doubtful; see the notes after them.", "values": {"formation_energy_eV_per_atom": -2.295, "energy_above_hull_meV_per_atom": 40, "band_gap_eV": 1.79, "gap_is_direct": false, "least_direct_gap_eV": 1.82, "density_g_per_cm3": 4.09, "volume_Å3_per_atom": 12.18, "magnetic_order": "ferromagnetic", "kind_of_order_is_decided_in_this_method": true, "net_moment_μB_per_formula_unit": 3.0, "dimensions_of_bonding": 3, "is_polar": false, "nearest_neighbours_Å": {"V–O": 1.63, "Zn–O": 1.99}, "neighbours": {"Zn": "5 O (2 at 1.99, 1 at 2.07 and 2 at 2.12 Å) [ZnO₅ square pyramid]", "V1 and V2": "5 O (1 at 1.63 to 1.64 and 4 at 1.92 to 1.99 Å) [VO₅ square pyramid]", "O1 and O2": "1 V at 1.63 to 1.64 Å and 1 Zn at 1.99 to 2.07 Å (V–O–Zn 127 to 140°)", "O3": "3 V (2 at 1.98 and 1 at 1.99 Å) and 1 Zn at 2.12 Å", "O4": "3 V (2 at 1.92 and 1 at 1.94 Å)"}, "shortest_distances_of_other_pairs_Å": {"V–V": 2.98, "Zn–V": 3.03}, "lowest_mixture_of_other_formulas": [{"formula": "VO2", "space_group": "P2_1/c", "share_of_atoms": 0.455, "formation_energy_eV_per_atom": -2.465, "structure_is_from": "our own calculations"}, {"formula": "Zn2V2O7", "space_group": "C2/c", "share_of_atoms": 0.333, "formation_energy_eV_per_atom": -2.153, "structure_is_from": "the Materials Project"}, {"formula": "ZnV2O4", "space_group": "I4_1/a", "share_of_atoms": 0.212, "formation_energy_eV_per_atom": -2.34, "structure_is_from": "the Materials Project"}], "energy_above_that_mixture_meV_per_atom": 40}, "structure": {"cell": {"a": 9.985, "b": 10.087, "c": 5.322}, "sites": [["Zn", "4c", 0.0611, 0.25, 0.1165], ["V", "4c", 0.2818, 0.25, 0.7246], ["V", "8d", 0.1851, 0.5295, 0.7338], ["O", "4c", 0.4451, 0.25, 0.707], ["O", "8d", 0.0353, 0.5954, 0.7374], ["O", "8d", 0.2094, 0.1211, 0.9714], ["O", "8d", 0.219, 0.1145, 0.5016]], "relaxed_in": "r²SCAN+U (U = 1 eV on V)", "before_relaxation": {"source": "a calculated one from the Alexandria database", "space_group": "Pnma", "cell": {"a": 10.199, "b": 10.282, "c": 5.453}, "sites": [["Zn", "4c", 0.0552, 0.25, 0.1047], ["V", "4c", 0.2786, 0.25, 0.7291], ["V", "8d", 0.1875, 0.5305, 0.7382], ["O", "4c", 0.4427, 0.25, 0.7113], ["O", "8d", 0.0374, 0.5973, 0.7408], ["O", "8d", 0.2081, 0.121, 0.9743], ["O", "8d", 0.2194, 0.1135, 0.5084]]}}, "notes_on_the_results": {"notes": ["Through its 5 O, Zn shares an edge with 1 V, and corners with 7 V. Through its 5 O, V1 shares edges with 1 Zn and 2 V, and corners with 1 Zn and 4 V (V–O–V 125 to 128°). Through its 5 O, V2 shares edges with 3 V, and corners with 3 Zn and 2 V (V–O–V 125 to 128°).", "Another structure of this formula, one built by analogy with a form of ZnMn₃O₇, in space group R-3, lies 50 meV per atom above the crystal.", "Occupations of the d shells' natural orbitals, out of 1 for each spin, with U = 1 eV on V: V1, majority 0.97, 0.36, 0.30, 0.27, 0.26 and minority 0.30, 0.25, 0.24, 0.23, 0.09; V2, majority 0.98, 0.35, 0.31, 0.29, 0.25 and minority 0.30, 0.25, 0.23, 0.22, 0.08.", "The electrons with a U may settle in several states, and this is the lowest that a search found in this cell.", "The band gap is indirect, from a point near k = (0.33, 0, 0) to a point near k = (0, 0, 0.29). Both edges of the gap belong to the majority spin. The least direct gap within one spin lies at a point near k = (0.25, 0, 0.19). Here k is in the reciprocal axes of the conventional cell."]}, "run_times": {"relaxation_and_ground_state": ["The learned potential PET-OMat, first guess at the structure, which DFT may not use (44 atoms): 10 s on 4 vCPUs (AMD EPYC).", "r²SCAN+U single point, 8 runs (44 atoms): from 15 s (12 k-points, spin-polarised, light settings) to 4.0 min (72 k-points, spin-polarised) on 4 vCPUs, summing to 14 min.", "r²SCAN+U single point, 60 runs (spin-polarised): from 13 s (44 atoms, 24 k-points, light settings) to 46 s (44 atoms, 72 k-points) on 16 vCPUs (AMD EPYC), summing to 26 min.", "r²SCAN+U search for the lowest filling of the orbitals, 2 runs (44 atoms, 4 k-points, spin-polarised, light settings): 45 to 60 s each on 4 vCPUs (Intel Xeon).", "r²SCAN+U relaxation (44 atoms, 24 k-points, spin-polarised, 7 steps): 5 s on one H100 GPU.", "r²SCAN+U relaxation (44 atoms, 24 k-points, spin-polarised, 5 steps): 4.3 min on 4 vCPUs (Intel Xeon Platinum 8175M).", "r²SCAN+U relaxation (44 atoms, 24 k-points, spin-polarised, 5 steps): 35 s on 16 vCPUs (AMD EPYC).", "r²SCAN+U single point with band energies (44 atoms, 72 k-points, bands at 56 k-points, spin-polarised): 5 s on one H100 GPU.", "r²SCAN+U single point with band energies (44 atoms, 72 k-points, bands at 24 k-points, spin-polarised): 36 s on 16 vCPUs (AMD EPYC).", "Together these used 8.6 vCPU-hours and 10 s of an H100."]}}